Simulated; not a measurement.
{"formula": "MnCo5Ga2", "space_group": "I4/mmm", "property": "Bader charges", "method": {"name": "r²SCAN, with Bader's analysis of the density", "program": "our DFT code", "known_error": "In our tests on over 100 crystals, our DFT code's and VASP's mean charges of an element differed by 0.01 e in the median, and by about 0.3 e at most, in perchlorates, where our DFT code's match a calculation with all the electrons."}, "notes": ["Sites are numbered by element in the order of the structure's list, and are given only where an element's atoms differ by 0.05 e or more.", "A Bader charge is not an oxidation state: in a salt it's usually smaller, and in an alloy it also counts how the atoms share the space.", "Our own script averages the atoms' charges, and gives any maximum of the density on a bond between two like atoms of a non-metal or metalloid to those atoms.", "Electrons between the atoms, as in an electride, count as an atom's unless the density has a maximum there.", "The remaining notes are on the crystal's structure and ground state.", "r²SCAN puts the magnetic metals Cr, Fe and Co too low in energy beside many of their compounds, so one that has been made can seem unstable, most of all where that element is among its competing phases.", "r²SCAN can give a metal moments that are too large, or that the real one lacks, and can choose the wrong order."], "structure": {"cell": {"a": 4.063, "c": 11.256}, "sites": [["Mn", "2a", 0, 0, 0], ["Co", "2b", 0, 0, 0.5], ["Co", "8g", 0, 0.5, 0.1212], ["Ga", "4e", 0, 0, 0.2492]], "relaxed_in": "r²SCAN", "starting_structure": "a calculated one from the Alexandria database"}, "values": {"mean_charges_e": {"Mn": 0.52, "Co": -0.19, "Ga": 0.23}, "charges_of_unlike_sites_e": {"Co1": 0.07, "Co2": -0.26}, "mean_basin_volumes_Å3": {"Mn": 10.3, "Co": 11.8, "Ga": 11.9}}, "ground_state": {"method": "r²SCAN", "program": "our DFT code", "energy_above_hull_meV_per_atom": 28, "magnetic_order": "ferromagnetic"}, "run_times": {"this_property": ["Our DFT code, r²SCAN single point with Bader charges (8 atoms, 864 k-points, spin-polarised): 72 s on 4 vCPUs (AMD EPYC)."]}}